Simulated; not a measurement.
{"formula": "Ba3CaSb2O9", "space_group": "C2/c", "property": "spin–orbit splittings at the band edges", "method": {"name": "r²SCAN with spin–orbit coupling", "program": "dft", "known_error": "In our tests on 11 semiconductors with no atom heavier than tellurium, r²SCAN's split-off energies were typically 5% under the measured ones (in Carrier and Wei, arXiv:cond-mat/0403409), while its gaps are usually too narrow, and its spin splittings have had only one test against measurement (Sakano et al., arXiv:1205.3005)."}, "notes": ["The bands, and so the gap, were made self-consistent with spin–orbit coupling, with no atom moved.", "The crystal has an inversion, which with time reversal keeps every level twofold, so no band's spins are split.", "The remaining notes are on the crystal's structure and ground state.", "The gap in r²SCAN is typically 20 to 30% too narrow, by our tests."], "values": {"r²SCAN_gap_without_the_coupling_eV": 4.25, "r²SCAN_gap_with_the_coupling_eV": 4.25, "valence_top_at": "Γ", "conduction_bottom_at": "Γ", "valence_spin_splitting_meV": 0, "valence_spin_splitting_coefficient_α_eV_Å": 0, "conduction_spin_splitting_meV": 0, "conduction_spin_splitting_coefficient_α_eV_Å": 0}, "structure": {"cell": {"a": 6.023, "b": 10.402, "c": 14.898, "beta": 92.04}, "sites": [["Ba", "4e", 0, 0.0066, 0.25], ["Ba", "8f", 0.0094, 0.3331, 0.5917], ["Ca", "4a", 0, 0, 0], ["Sb", "8f", 0.0201, 0.3339, 0.1544], ["O", "4e", 0, 0.4803, 0.25], ["O", "8f", 0.0448, 0.1729, 0.0914], ["O", "8f", 0.1939, 0.4111, 0.4285], ["O", "8f", 0.2165, 0.2624, 0.2632], ["O", "8f", 0.2217, 0.0888, 0.8964]], "relaxed_in": "r²SCAN", "starting_structure": "a measured one from the Crystallography Open Database"}, "ground_state": {"method": "r²SCAN", "program": "dft", "energy_above_hull_meV_per_atom": 0, "magnetic_order": "none"}, "notes_on_the_results": {"notes": ["Without the coupling, neither edge is a threefold level that lies clear of the other bands, so no split-off energy is given."]}, "run_times": {"this_property": ["r²SCAN+SOC single point with band energies (30 atoms, 24 k-points, with a search for the band edges over many further k-points): 36 s on 16 vCPUs (AMD EPYC)."]}}